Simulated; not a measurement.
{"formula": "NaAg2ZnF6", "space_group": "P2_1/c", "property": "relaxed structure and formation energy", "method": {"name": "r²SCAN", "program": "dft", "known_error": "On oxides and halides in our tests, it missed measured formation enthalpies by 0.07 eV per atom and volumes by 1% on average. Its competing phases and elements may have used any of our builds. Put on one zero, their energies agreed within 0.13 meV per atom in nine of ten, but about one magnetic run in fifty ended in another state."}, "notes": ["The hull is built from a list of measured and predicted phases of these elements, in the same method. Most of those were relaxed by a learned potential and then loosely by DFT, which in a few left the potential's cell as it was.", "In our tests the cohesive energies of 22 transition metals missed by 0.4 eV per atom on average, and a compound carries its elements' errors in proportion.", "A label such as F1 counts that element's sites, in the structure's order.", "The formation energy is relative to bcc Na, fcc Ag, hcp Zn and F₂ molecules.", "Our list of phases has no other structure of this formula, so none was compared.", "Without a U, r²SCAN can turn an insulating oxide or halide with moments into a metal.", "r²SCAN can give a metal moments that are too large, or that the real one lacks, and can choose the wrong order."], "caution": "Some of these results are doubtful; see the notes after them.", "structure": {"cell": {"a": 5.466, "b": 5.842, "c": 9.684, "beta": 123.4}, "sites": [["Na", "2a", 0, 0, 0], ["Ag", "4e", 0.2086, 0.0776, 0.7313], ["Zn", "2d", 0.5, 0, 0.5], ["F", "4e", 0.1503, 0.1881, 0.4381], ["F", "4e", 0.2326, 0.7245, 0.4115], ["F", "4e", 0.4172, 0.0801, 0.2655]], "relaxed_in": "r²SCAN", "before_relaxation": {"source": "a calculated one from the Alexandria database", "space_group": "P2_1/c", "cell": {"a": 5.574, "b": 5.931, "c": 10.031, "beta": 123.24}, "sites": [["Na", "2a", 0, 0, 0], ["Ag", "4e", 0.2045, 0.0738, 0.7262], ["Zn", "2d", 0.5, 0, 0.5], ["F", "4e", 0.1521, 0.189, 0.4387], ["F", "4e", 0.2269, 0.7271, 0.4078], ["F", "4e", 0.4217, 0.0855, 0.2696]]}}, "values": {"formation_energy_eV_per_atom": -1.991, "energy_above_hull_meV_per_atom": 28, "cohesive_energy_eV_per_atom": 3.35, "band_gap_eV": 0.0, "states_at_fermi_level_per_eV_per_atom": 0.17, "unenhanced_sommerfeld_coefficient_mJ_per_K2_per_mol_of_atoms": 0.39, "density_g_per_cm3": 5.38, "volume_Å3_per_atom": 12.91, "magnetic_order": "ferromagnetic", "kind_of_order_is_decided_in_this_method": false, "net_moment_μB_per_formula_unit": 1.0, "dimensions_of_bonding": 3, "is_polar": false, "nearest_neighbours_Å": {"Zn–F": 1.99, "Na–F": 2.21, "Ag–F": 2.23}, "neighbours": {"Na": "6 F (2 at 2.21, 2 at 2.30 and 2 at 2.36 Å) [NaF₆ octahedron, angles 81 to 99°]", "Ag": "7 F at 2.23 to 2.75 Å [1 more F at 3.23 Å]", "Zn": "6 F (2 at 1.99, 2 at 2.02 and 2 at 2.11 Å) [ZnF₆ octahedron]", "F1": "1 Zn at 1.99 Å, 1 Na at 2.21 Å and 3 Ag (1 at 2.33, 1 at 2.59 and 1 at 2.75 Å)", "F2": "1 Zn at 2.02 Å, 1 Na at 2.30 Å and 2 Ag at 2.32 and 2.43 Å", "F3": "1 Zn at 2.11 Å, 2 Ag at 2.23 Å and 1 Na at 2.36 Å"}, "shortest_distances_of_other_pairs_Å": {"Na–Ag": 3.1, "Ag–Zn": 3.27, "Ag–Ag": 3.84}, "lowest_mixture_of_other_formulas": [{"formula": "NaZnF3", "space_group": "Pnma", "share_of_atoms": 0.5, "formation_energy_eV_per_atom": -2.77, "structure_is_from": "the Materials Project"}, {"formula": "Ag3F4", "space_group": "I-42d", "share_of_atoms": 0.35, "formation_energy_eV_per_atom": -1.241, "structure_is_by_analogy": true}, {"formula": "AgF2", "space_group": "Pbca", "share_of_atoms": 0.15, "formation_energy_eV_per_atom": -1.328, "structure_is_from": "the Materials Project"}], "energy_above_that_mixture_meV_per_atom": 28}, "notes_on_the_results": {"notes": ["DFT reaches this structure both by itself and after a learned potential has taken the relaxation's first steps. No distortion of lower symmetry was looked for, except any that an order of spins or orbitals brings, so the crystal may be unstable against one.", "The states at the Fermi level are averaged over about 0.1 eV. Its bands overlap so little that this average may be what gives it most of them, so they and the Sommerfeld coefficient are only rough.", "Through its 6 F, Na shares faces with 2 Ag, edges with 2 Ag, and corners with 4 Ag and 6 Zn. Through its 7 F, Ag shares a face with 1 Na, edges with 1 Na, 3 Ag and 3 Zn, and corners with 2 Na, 4 Ag and 1 Zn. Through its 6 F, Zn shares edges with 6 Ag, and corners with 6 Na and 2 Ag.", "The magnetic order is undecided, since the lowest states are too close to rank with confidence.", "It has no gap, as the valence and conduction bands overlap, by at least 0.09 eV."]}, "run_times": {"relaxation_and_ground_state": ["The learned potential PET-MAD, first guess at the structure, which DFT may not use (20 atoms): 18 s on 4 vCPUs (Intel Xeon).", "r²SCAN single point, 3 runs (20 atoms): from 11 s (96 k-points, light settings) to 34 s (36 k-points, spin-polarised) on 4 vCPUs (Intel Xeon), summing to 77 s.", "r²SCAN single point, 18 runs (spin-polarised): from 8 s (20 atoms, 96 k-points, light settings) to 38 s (40 atoms, 180 k-points) on 16 vCPUs, summing to 6.6 min.", "r²SCAN relaxation, 2 runs (20 atoms, spin-polarised): 21 s (60 k-points, 6 steps) and 38 s (150 k-points, 7 steps) on 16 vCPUs (Intel Xeon).", "r²SCAN single point with band energies, 4 runs (20 atoms, 360 k-points, spin-polarised): from 36 s (bands at 45 k-points) to 54 s (bands at 10 k-points) on 16 vCPUs, summing to 3.1 min.", "Together these used 3.0 vCPU-hours."]}}